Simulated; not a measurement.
{"subject": "Ge with As on 1.56% of the Ge sites (6.8×10²⁰ cm⁻³)", "series": ["Dopants on 1.56% of the Ge sites of Ge (6.8×10²⁰ cm⁻³)", "As in Ge"], "host": {"name": "Ge", "space_group": "Fd-3m", "conventional_vectors_ang": {"a": [5.676, 0.0, 0.0], "b": [0.0, 5.676, 0.0], "c": [0.0, 0.0, 5.676]}, "about": "Its lattice was relaxed beforehand in our DFT code, with r²SCAN. Its conduction edge is taken at L, whose valleys hold nearly all of its electrons, though at this lattice most of these methods put the valley at Γ a little lower.", "conduction_edge_at": "L", "valence_edge_at": "Γ"}, "cell": {"about": "One neutral dopant in a periodic cell with the undoped lattice, so the dopants form an ordered array, all of them substitutional, with no pairs, clusters or compensating defects. It doesn't show whether so much can be dissolved, or how much of it would be active in a real sample. In particular, one neutral dopant can't form a negative DX centre by taking another's electron.", "formula": "Ge63As", "nearest_dopants_apart_ang": 11.4, "vectors_ang": [[11.353, 0.0, 0.0], [0.0, 11.353, 0.0], [0.0, 0.0, 11.353]]}, "structure": {"method": "r²SCAN in VASP 6.6.1 (our patched build), on a k-mesh of 3×3×3, through Γ, with our own optimiser. PBEsol first relaxed 6 starts with no symmetry in a cell of 64 atoms: the dopant on its site, with its neighbours moved out or in, with a bond broken in either of two ways, and shaken. r²SCAN then relaxed the lowest few there, each with the symmetry that it nearly had, and the best once more with no symmetry and a bond stretched. A form with less symmetry is taken only if it's lower by about 0.03 eV. In r²SCAN, a dopant whose valence differs from the replaced atom's began with a moment, and unless one is given lost it, or was lower without it. A hybrid's own relaxation, which wasn't run, might trap a carrier that this leaves free.", "site": "Ge site, beside 4 Ge", "point_group": "-43m", "keeps_the_site's_symmetry": true, "dopant's_move_ang": 0.0, "bonds_ang": ["Ge 2.505", "Ge 2.505", "Ge 2.505", "Ge 2.505"], "the_replaced_atom's_bonds_ang": ["Ge 2.458", "Ge 2.458", "Ge 2.458", "Ge 2.458"], "atoms_near_the_dopant_ang": ["As 0.000 0.000 0.000", "Ge -1.447 -1.447 -1.447", "Ge -1.447 1.446 1.447", "Ge 1.446 -1.447 1.447", "Ge 1.446 1.446 -1.447", "Ge 0.015 2.846 2.846", "Ge -0.015 2.846 -2.846", "Ge -0.015 -2.846 2.846", "Ge 0.015 -2.846 -2.846", "Ge 2.846 0.015 2.846", "Ge 2.846 -0.015 -2.846", "Ge 2.846 2.846 0.015", "Ge 2.846 -2.846 -0.015", "Ge -2.846 -0.015 2.846", "Ge -2.846 0.015 -2.846", "Ge -2.846 2.846 -0.015", "Ge -2.846 -2.846 0.015"]}, "lattice_strain": {"method": "r²SCAN in VASP 6.6.1 (our patched build): the doped cell's stress, less the undoped cell's and corrected for the plane waves' cutoff and the forces left on its atoms, over the host's stiffness. This is the strain that would free the cell, to first order, averaged over the dopant's orientations. It includes the free carriers' own effect. The bands below are at the undoped lattice, and the gap's further change is the undoped host's under this strain, in r²SCAN.", "known_error": "Against measured lattices, for 17 dopants in Si, Ge, diamond, GaAs, GaSb and two oxides, the median error in the strain over the dopants' density was 0.25 Å³, or 9%, with every sign right, which passed our check. In those oxides, Nb's in SrTiO₃ was 1% too large, and Sn's in In₂O₃ 37% too small. It has no layered host. ", "mean_linear_strain_percent": 0.186, "linear_strain_over_the_dopants'_density_ang3": 2.72, "gap's_further_change_eV": -0.019}, "bands": {"method": "Each method is a self-consistent run in VASP 6.6.1 (our patched build) on the structure above, with a Gaussian smearing of 0.08 eV and no spin–orbit coupling. Our own script unfolds its orbitals by projecting them on the host's Bloch states. A doped cell's band edge is where most of the weight of the host's edge state has gone, so the dopant's own states may lie in the gap beyond it. Where the dopant splits degenerate states, an edge or valley is the mean of those that fold onto one k-point of the cell. Changes are from the same cell with no dopant, and an edge's own shift is against the mean potential at the cores of the host's atoms beyond the dopant's neighbours. A share on an atom is that of the weight within all the atoms' spheres. Carriers count as free where over half of their orbital (or 35%, if that gives a whole number of them) lies on the host's few states nearest the edge, or nearly all on its nearest dozen, and the edge itself holds some. Two filled orbitals that share one such state evenly count as one. The plane waves reach 330 eV, with the PAW files As_GW and Ge_GW. The undoped host's Fermi surface for that many carriers comes from fine k-meshes of its primitive cell, in the same method, at 0 K, and gives the rigid bands' values. The unfolded band's shift and slope at 4 pairs of k-points then give the values with the dopant, and those with the same carriers in a uniform background in its place. Those points lie away from the array's Bragg planes, on HSE06's surface for the nearest of 0.5, 1, 2 or 3 carriers in the cell. An ordered array also slows an orbital just by mixing in the host's states that it folds nearby, as a random alloy wouldn't. So the slope is divided by that which the same mixture of up to 14 of the nearest would have in the rigid bands. The Fermi level and the edges keep the array's repulsion between those states, except among nearly level ones, whose mean is taken. The optical mass is ne²/ε₀ωp², with ωp unscreened, so a measured plasma edge lies lower by about √ε∞. It has no enhancement by phonons. None of these functionals has the carriers' dynamical screening, which narrows a real doped crystal's gap, and only the hybrid has part of their exchange. The absorption edge is the lowest vertical transition that the carriers don't block, whether or not it's allowed, with no excitons or band tails. The band that holds no carriers is taken to shift as its edge does. The array folds host states near the conduction edge onto each other, and the dopant's self-consistent potential mixes them. The scattering potential is the root-mean-square matrix element between those that first become nearly level, about 0.02 eV from the edge and 0.96 Å⁻¹ apart, times the cell's volume. Where a second band is nearly level at the same wavevector, the mean includes the element with it too, which may be zero by symmetry. In the Born approximation the rate of scattering between them goes as its square. It isn't a mobility, and says nothing of scattering between other states. It's left out where the dopant mixes them strongly with further levels.", "known_error": "The masses missed our check against measured plasma energies: for 10 pairs of host and dopant, HSE06's median error was 32%, and the meta-GGAs' 19 to 34%. In HSE06, Mo in In₂O₃ got no mass, and counts as a miss. P in Ge was within 1%, Sn in In₂O₃ about 10% too light, C in GaAs 45% too heavy, and Nb in SrTiO₃ 65% too light. Two labs' masses for Al in ZnO themselves differ by a factor of 1.8. The rise of the absorption edge, or of the Fermi level over the valence edge, missed our check: for 10 donors in oxides and GaN, HSE06's was always above the measured one, by a median of 0.24 eV, or 82%, and the meta-GGAs' by 0.23 to 0.29 eV. It had the right order in 39 of the 41 pairs of one lab's samples that differ by over 0.05 eV. The gap's narrowing by carriers missed our check: for Si in β-Ga₂O₃ and Zn in GaAs, HSE06 gave only about 12% of that inferred from measurements, and the meta-GGAs about 5%. In our tests on F in ZnO and Al in Si, a cutoff of 620 eV with finer grids moved the meta-GGAs' change of gap, Fermi level and mass by at most 1%. For Al in 54 atoms of Si, a finer k-mesh moved HSE06's by 3%, 1% and under 1%. The array's shape matters. For 147 dopants in two shapes of cell, scaled to one concentration, r²SCAN's change of gap differed by a median of 0.012 eV (28% of it), and for one in ten by over 0.04 eV, or more than its own size. Between two shapes of cell, for 120 donors and acceptors in r²SCAN, the dopant's effect on the Fermi level differed by a median of 0.006 eV (2% of its depth), and for one in ten by over 0.04 eV (9%). Its effect on the mass differed by under 4% of the mass for nine in ten. ", "HSE06, a screened hybrid": {"k_mesh": "2×2×2, shifted off Γ", "spin": "It was run without spin.", "outcome": "Each dopant gives 1 free electron to the host's conduction band, or 6.8×10²⁰ cm⁻³.", "undoped_gap_eV": 0.734, "gap_change_eV": -0.043, "conduction_edge": {"shift_eV": -0.107, "weight_kept_percent": 97, "on_the_dopant_percent": 1.9, "split_between": [{"shift_eV": -0.383, "weight_percent": 15}, {"shift_eV": -0.059, "weight_percent": 83}]}, "valence_edge": {"shift_eV": -0.064, "weight_kept_percent": 99, "on_the_dopant_percent": 1.3}, "next_valleys": [{"band": "conduction", "at": "Γ", "from_the_edge_when_undoped_eV": -0.042, "change_eV": -0.016}, {"band": "conduction", "at": "0.81 of the way from Γ to X", "from_the_edge_when_undoped_eV": 0.322, "change_eV": 0.018}], "free_electrons": {"with_the_dopant": {"fermi_level_above_the_conduction_edge_eV": 0.373, "fermi_level_above_the_valence_edge_eV": 1.064, "absorption_edge's_rise_eV": 0.38, "optical_mass_in_electron_masses": 0.171, "unscreened_plasma_energy_eV": 2.35}, "undoped_in_a_uniform_background": {"gap_change_eV": -0.028, "fermi_level_above_the_conduction_edge_eV": 0.406, "absorption_edge's_rise_eV": 0.428, "optical_mass_in_electron_masses": 0.164, "unscreened_plasma_energy_eV": 2.39}, "undoped_with_rigid_bands": {"fermi_level_above_the_conduction_edge_eV": 0.401, "absorption_edge's_rise_eV": 0.451, "optical_mass_in_electron_masses": 0.166, "unscreened_plasma_energy_eV": 2.38, "states_at_the_fermi_level_per_eV_cm3": 4.5e+21}}, "band_at_the_fermi_surface": {"slope_over_the_undoped_band's": 0.97, "at_each_pair_of_k_points": [0.98, 0.97, 0.97, 0.97], "with_only_the_seven_nearest_put_down_to_the_array": 0.94, "with_the_array's_own_slowing": 0.89, "weight_kept_percent": 86, "on_the_dopant_percent": 6.5, "mostly_in_its_shell": "s", "on_the_replaced_atom_when_undoped_percent": 1.6}, "scattering_potential_for_electrons_eV_ang3": 110.0, "notes": ["In this method the undoped conduction band has another state 0.03 eV further into the gap than the edge that is followed, and so a narrower gap than is given."]}, "r²SCAN, a meta-GGA": {"k_mesh": "6×6×6, shifted off Γ", "spin": "It was run without spin.", "outcome": "Each dopant gives 1 free electron to the host's conduction band, or 6.8×10²⁰ cm⁻³.", "undoped_gap_eV": 0.448, "gap_change_eV": -0.022, "conduction_edge": {"shift_eV": -0.084, "weight_kept_percent": 97, "on_the_dopant_percent": 1.8, "split_between": [{"shift_eV": -0.347, "weight_percent": 14}, {"shift_eV": -0.041, "weight_percent": 84}]}, "valence_edge": {"shift_eV": -0.062, "weight_kept_percent": 99, "on_the_dopant_percent": 1.4}, "next_valleys": [{"band": "conduction", "at": "Γ", "from_the_edge_when_undoped_eV": -0.062, "change_eV": -0.023}, {"band": "conduction", "at": "0.81 of the way from Γ to X", "from_the_edge_when_undoped_eV": 0.346, "change_eV": 0.004}], "free_electrons": {"with_the_dopant": {"fermi_level_above_the_conduction_edge_eV": 0.378, "fermi_level_above_the_valence_edge_eV": 0.805, "absorption_edge's_rise_eV": 0.432, "optical_mass_in_electron_masses": 0.172, "unscreened_plasma_energy_eV": 2.34}, "undoped_in_a_uniform_background": {"gap_change_eV": -0.007, "fermi_level_above_the_conduction_edge_eV": 0.41, "absorption_edge's_rise_eV": 0.479, "optical_mass_in_electron_masses": 0.166, "unscreened_plasma_energy_eV": 2.38}, "undoped_with_rigid_bands": {"fermi_level_above_the_conduction_edge_eV": 0.409, "absorption_edge's_rise_eV": 0.485, "optical_mass_in_electron_masses": 0.166, "unscreened_plasma_energy_eV": 2.38, "states_at_the_fermi_level_per_eV_cm3": 4.4e+21}, "rigid_bands'_change_with_spin_orbit_coupling": {"fermi_level's_depth_eV": 0.0, "optical_mass_percent": 0}}, "band_at_the_fermi_surface": {"slope_over_the_undoped_band's": 0.96, "at_each_pair_of_k_points": [0.97, 0.96, 0.97, 0.96], "with_only_the_seven_nearest_put_down_to_the_array": 0.93, "with_the_array's_own_slowing": 0.89, "weight_kept_percent": 87, "on_the_dopant_percent": 6.3, "mostly_in_its_shell": "s", "on_the_replaced_atom_when_undoped_percent": 1.6}, "scattering_potential_for_electrons_eV_ang3": 98.0, "notes": ["In this method the undoped conduction band has another state 0.06 eV further into the gap than the edge that is followed, and so a narrower gap than is given."]}, "TASK, a meta-GGA made for band gaps": {"k_mesh": "6×6×6, shifted off Γ", "spin": "It was run without spin.", "outcome": "Each dopant gives 1 free electron to the host's conduction band, or 6.8×10²⁰ cm⁻³.", "undoped_gap_eV": 0.785, "gap_change_eV": -0.027, "conduction_edge": {"shift_eV": -0.093, "weight_kept_percent": 97, "on_the_dopant_percent": 1.9, "split_between": [{"shift_eV": -0.38, "weight_percent": 13}, {"shift_eV": -0.048, "weight_percent": 84}]}, "valence_edge": {"shift_eV": -0.066, "weight_kept_percent": 99, "on_the_dopant_percent": 1.3}, "next_valleys": [{"band": "conduction", "at": "Γ", "from_the_edge_when_undoped_eV": -0.077, "change_eV": -0.022}, {"band": "conduction", "at": "0.81 of the way from Γ to X", "from_the_edge_when_undoped_eV": 0.439, "change_eV": -0.014}], "free_electrons": {"with_the_dopant": {"fermi_level_above_the_conduction_edge_eV": 0.378, "fermi_level_above_the_valence_edge_eV": 1.136, "absorption_edge's_rise_eV": 0.449, "optical_mass_in_electron_masses": 0.172, "unscreened_plasma_energy_eV": 2.34}, "undoped_in_a_uniform_background": {"gap_change_eV": -0.012, "fermi_level_above_the_conduction_edge_eV": 0.419, "absorption_edge's_rise_eV": 0.506, "optical_mass_in_electron_masses": 0.165, "unscreened_plasma_energy_eV": 2.39}, "undoped_with_rigid_bands": {"fermi_level_above_the_conduction_edge_eV": 0.418, "absorption_edge's_rise_eV": 0.516, "optical_mass_in_electron_masses": 0.165, "unscreened_plasma_energy_eV": 2.39, "states_at_the_fermi_level_per_eV_cm3": 3e+21}}, "band_at_the_fermi_surface": {"slope_over_the_undoped_band's": 0.96, "at_each_pair_of_k_points": [0.97, 0.96, 0.96, 0.96], "with_only_the_seven_nearest_put_down_to_the_array": 0.93, "with_the_array's_own_slowing": 0.87, "weight_kept_percent": 86, "on_the_dopant_percent": 6.3, "mostly_in_its_shell": "s", "on_the_replaced_atom_when_undoped_percent": 1.6}, "scattering_potential_for_electrons_eV_ang3": 110.0, "notes": ["In this method the undoped conduction band has another state 0.08 eV further into the gap than the edge that is followed, and so a narrower gap than is given."]}, "LAK, a meta-GGA made for gaps and bonding": {"k_mesh": "6×6×6, shifted off Γ", "spin": "It was run without spin.", "outcome": "Each dopant gives 1 free electron to the host's conduction band, or 6.8×10²⁰ cm⁻³.", "undoped_gap_eV": 0.754, "gap_change_eV": -0.027, "conduction_edge": {"shift_eV": -0.088, "weight_kept_percent": 97, "on_the_dopant_percent": 2.3, "split_between": [{"shift_eV": -0.34, "weight_percent": 16}, {"shift_eV": -0.037, "weight_percent": 81}]}, "valence_edge": {"shift_eV": -0.06, "weight_kept_percent": 99, "on_the_dopant_percent": 1.3}, "next_valleys": [{"band": "conduction", "at": "Γ", "from_the_edge_when_undoped_eV": 0.032, "change_eV": -0.029}, {"band": "conduction", "at": "0.81 of the way from Γ to X", "from_the_edge_when_undoped_eV": 0.301, "change_eV": 0.005}], "free_electrons": {"with_the_dopant": {"fermi_level_above_the_conduction_edge_eV": 0.337, "fermi_level_above_the_valence_edge_eV": 1.064, "absorption_edge's_rise_eV": 0.289, "optical_mass_in_electron_masses": 0.187, "unscreened_plasma_energy_eV": 2.24}, "undoped_in_a_uniform_background": {"gap_change_eV": -0.007, "fermi_level_above_the_conduction_edge_eV": 0.374, "absorption_edge's_rise_eV": 0.346, "optical_mass_in_electron_masses": 0.178, "unscreened_plasma_energy_eV": 2.3}, "undoped_with_rigid_bands": {"fermi_level_above_the_conduction_edge_eV": 0.374, "absorption_edge's_rise_eV": 0.354, "optical_mass_in_electron_masses": 0.178, "unscreened_plasma_energy_eV": 2.3, "states_at_the_fermi_level_per_eV_cm3": 4.8e+21}}, "band_at_the_fermi_surface": {"slope_over_the_undoped_band's": 0.95, "at_each_pair_of_k_points": [0.97, 0.95, 0.96, 0.95], "with_only_the_seven_nearest_put_down_to_the_array": 0.92, "with_the_array's_own_slowing": 0.86, "weight_kept_percent": 84, "on_the_dopant_percent": 6.9, "mostly_in_its_shell": "s", "on_the_replaced_atom_when_undoped_percent": 1.6}, "scattering_potential_for_electrons_eV_ang3": 100.0}, "agreement": "The methods agree on the number of free carriers. At the undoped lattice the gap narrows in HSE06, r²SCAN, TASK and LAK. Against the rigid bands', the optical mass changes by no more than 8% in HSE06, r²SCAN, TASK and LAK."}, "run_times": ["PBEsol relaxation of a doped cell in VASP, 6 runs (64 atoms): 172 to 368 s each on 8 vCPUs (AMD EPYC, Intel Xeon).", "r²SCAN relaxation of a doped cell in VASP (64 atoms): 335 s on 16 vCPUs (AMD EPYC).", "r²SCAN relaxation of a doped cell in VASP (64 atoms): 872 s on 32 vCPUs (AMD EPYC).", "r²SCAN bands of the doped cell in VASP (64 atoms): 298 s on 32 vCPUs (AMD EPYC).", "r²SCAN stress of the doped cell in VASP (64 atoms): 711 s on 16 vCPUs (AMD EPYC).", "r²SCAN stress of the undoped cell in VASP (64 atoms): 479 s on 16 vCPUs (AMD EPYC).", "r²SCAN bands of the undoped cell in VASP (64 atoms): 293 s on 32 vCPUs (AMD EPYC).", "r²SCAN bands of the undoped cell with carriers in a uniform background in VASP (64 atoms): 430 s on 32 vCPUs (AMD EPYC).", "TASK bands of the doped cell in VASP (64 atoms): 276 s on 32 vCPUs (AMD EPYC).", "TASK bands of the undoped cell in VASP (64 atoms): 286 s on 32 vCPUs (AMD EPYC).", "TASK bands of the undoped cell with carriers in a uniform background in VASP (64 atoms): 269 s on 32 vCPUs (AMD EPYC).", "LAK bands of the doped cell in VASP (64 atoms): 513 s on 32 vCPUs (AMD EPYC).", "LAK bands of the undoped cell in VASP (64 atoms): 278 s on 32 vCPUs (Intel Xeon).", "LAK bands of the undoped cell with carriers in a uniform background in VASP (64 atoms): 267 s on 32 vCPUs (Intel Xeon).", "HSE06 bands of the doped cell in VASP (64 atoms): 1,412 s on 32 vCPUs (AMD EPYC).", "HSE06 bands of the undoped cell in VASP (64 atoms): 974 s on 32 vCPUs (AMD EPYC).", "HSE06 bands of the undoped cell with carriers in a uniform background in VASP (64 atoms): 1,145 s on 32 vCPUs (AMD EPYC)."]}